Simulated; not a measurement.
{"formula": "NbFe2Ru", "space_group": "F-43m", "property": "Mössbauer parameters", "of": {"nucleus": "99Ru"}, "method": {"name": "r²SCAN", "program": "dft", "known_error": "In our tests its isomer shifts missed 11 measured ones by 0.06 mm/s on average, of a range of 1.9."}, "notes": ["The parameters are for atoms at rest. Velocities are for the γ ray of 89.4 keV.", "The hyperfine field rests on the calculated magnetic order, leaves out its orbital and dipolar parts, which can be as large, and isn't given as a value. In our tests on two oxides, with parallel spins, it was 0.9 and 2.9 times the measured one.", "The isomer shift is against Ru metal, from the density at the nucleus by a straight line that is fitted to the measured shifts of 11 sites. Four of those are complex ions, which we calculated in salts of our own choice.", "The remaining notes are on the crystal's structure and ground state.", "r²SCAN puts the magnetic metals Cr, Fe and Co too low in energy beside many of their compounds, so one that has been made can seem unstable, most of all where that element is among its competing phases.", "r²SCAN can give a metal moments that are too large, or that the real one lacks, and can choose the wrong order."], "structure": {"cell": {"a": 6.048}, "sites": [["Nb", "4a", 0, 0, 0], ["Fe", "4b", 0.5, 0.5, 0.5], ["Fe", "4c", 0.25, 0.25, 0.25], ["Ru", "4d", 0.75, 0.75, 0.75]], "relaxed_in": "r²SCAN", "starting_structure": "a calculated one from the Open Quantum Materials Database"}, "values": {"sites": {"Ru": {"isomer_shift_mm_per_s": 0.05, "quadrupole_coupling_mm_per_s": 0, "contact_hyperfine_field_T": null}}}, "ground_state": {"method": "r²SCAN", "program": "dft", "energy_above_hull_meV_per_atom": 69, "magnetic_order": "ferromagnetic"}, "notes_on_the_results": {"notes": ["At Ru the calculation gives a contact hyperfine field of −38.8 T, counted as positive along the crystal's net spin moment.", "By Löwdin's projections, Ru's d orbitals hold 7.43 electrons. These counts move charge from anions to cations, so they compare only between sites with like neighbours, and to about 0.03 electron."]}, "run_times": {"this_property": ["r²SCAN single point with electric field gradients (4 atoms, 26×26×26 k-mesh, spin-polarised): 45 s on 16 vCPUs (AMD EPYC).", "r²SCAN single point with electric field gradients (4 atoms, 19×19×19 k-mesh, spin-polarised): 90 s on 4 vCPUs (AMD EPYC).", "r²SCAN single point (4 atoms, 16×16×16 k-mesh, spin-polarised): 54 s on 4 vCPUs (AMD EPYC).", "Together these used 22 vCPU-minutes."]}}